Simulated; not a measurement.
{"formula": "Li2PdF6", "space_group": "P4_2/mnm", "property": "shifts of the vibrations at Γ with pressure", "method": {"name": "harmonic modes at Γ, from force constants by perturbation theory in r²SCAN, in cells with 2% less and more volume, with the shape and atoms relaxed", "program": "The DFT code, with our own scripts for the modes and their slopes", "known_error": "In our tests on 14 insulators without moments, half of 62 measured slopes, all under 10 cm⁻¹ per GPa, were met within 0.4, and nine in ten within 1.1."}, "notes": ["A Grüneisen parameter is −d ln ν/d ln V, and a slope is that times the frequency over the bulk modulus, both at zero pressure and 0 K.", "Under 50 cm⁻¹ neither a Grüneisen parameter nor a slope counts as a value, since a small error in the forces can change them much.", "In our tests, two codes' Grüneisen parameters differed by up to 0.15 for lines above 170 cm⁻¹, and mostly by up to 0.4 for those from 90 to 150, and none under 90 was compared. For a line near 90 cm⁻¹ that pressure softens fast, they were −5.9 and −4.4.", "Polar modes are taken at their transverse frequencies.", "The remaining notes are on the crystal's structure and ground state.", "In our tests on compounds of Rh, Ir, Pd, Pt or Au with oxygen or a halogen, the gap in r²SCAN was typically 30 to 50% narrower than HSE06's, which may itself be too wide."], "values": {"highest_mode_slope_cm-1_per_GPa": 5.0, "highest_mode_gruneisen_parameter": 0.43, "least_gruneisen_parameter_of_modes_from_50_cm-1": -0.3, "modes": [{"frequency_cm-1": 46, "symmetry": "B1g", "allowed_in": "Raman", "gruneisen_parameter": null, "slope_cm-1_per_GPa": null, "kinetic_energy_and_motion": "F 100%; turns PdF₆ groups"}, {"frequency_cm-1": 82, "symmetry": "Eu", "allowed_in": "infrared", "gruneisen_parameter": 2.0, "slope_cm-1_per_GPa": 3.0, "kinetic_energy_and_motion": "Pd 52%, F 46%; shifts PdF₆ groups"}, {"frequency_cm-1": 89, "symmetry": "A2g", "allowed_in": "neither Raman nor infrared", "gruneisen_parameter": -0.3, "slope_cm-1_per_GPa": -0.5, "kinetic_energy_and_motion": "F 100%; turns PdF₆ groups"}, {"frequency_cm-1": 125, "symmetry": "B1u", "allowed_in": "neither Raman nor infrared", "gruneisen_parameter": 1.8, "slope_cm-1_per_GPa": 4.0, "kinetic_energy_and_motion": "Pd 58%, F 42%; shifts PdF₆ groups"}, {"frequency_cm-1": 151, "symmetry": "Eg", "allowed_in": "Raman", "gruneisen_parameter": 1.5, "slope_cm-1_per_GPa": 4.1, "kinetic_energy_and_motion": "F 92%; turns PdF₆ groups"}, {"frequency_cm-1": 167, "symmetry": "Eg", "allowed_in": "Raman", "gruneisen_parameter": 0.8, "slope_cm-1_per_GPa": 2.4, "kinetic_energy_and_motion": "F 83%, Li 17%; turns PdF₆ groups"}, {"frequency_cm-1": 229, "symmetry": "A1u", "allowed_in": "neither Raman nor infrared", "gruneisen_parameter": 0.05, "slope_cm-1_per_GPa": 0.2, "kinetic_energy_and_motion": "F 100%; bends PdF₆ groups"}, {"frequency_cm-1": 239, "symmetry": "Eg", "allowed_in": "Raman", "gruneisen_parameter": 0.88, "slope_cm-1_per_GPa": 3.7, "kinetic_energy_and_motion": "F 91%; bends PdF₆ groups"}, {"frequency_cm-1": 239, "symmetry": "B1g", "allowed_in": "Raman", "gruneisen_parameter": 0.38, "slope_cm-1_per_GPa": 1.6, "kinetic_energy_and_motion": "F 100%; bends PdF₆ groups"}, {"frequency_cm-1": 248, "symmetry": "B2u", "allowed_in": "neither Raman nor infrared", "gruneisen_parameter": 0.5, "slope_cm-1_per_GPa": 2.2, "kinetic_energy_and_motion": "F 100%; bends PdF₆ groups"}, {"frequency_cm-1": 250, "symmetry": "Eu", "allowed_in": "infrared", "gruneisen_parameter": 0.04, "slope_cm-1_per_GPa": 0.2, "kinetic_energy_and_motion": "F 76%, Pd 20%; bends PdF₆ groups"}, {"frequency_cm-1": 250, "symmetry": "A2g", "allowed_in": "neither Raman nor infrared", "gruneisen_parameter": 0.58, "slope_cm-1_per_GPa": 2.6, "kinetic_energy_and_motion": "F 100%; bends PdF₆ groups"}, {"frequency_cm-1": 256, "symmetry": "Eu", "allowed_in": "infrared", "gruneisen_parameter": 1.03, "slope_cm-1_per_GPa": 4.6, "kinetic_energy_and_motion": "F 59%, Li 41%; bends PdF₆ groups"}, {"frequency_cm-1": 263, "symmetry": "B1u", "allowed_in": "neither Raman nor infrared", "gruneisen_parameter": 0.81, "slope_cm-1_per_GPa": 3.8, "kinetic_energy_and_motion": "F 68%, Li 29%; bends PdF₆ groups"}, {"frequency_cm-1": 274, "symmetry": "Eu", "allowed_in": "infrared", "gruneisen_parameter": 0.74, "slope_cm-1_per_GPa": 3.6, "kinetic_energy_and_motion": "F 69%, Pd 18%; bends PdF₆ groups"}, {"frequency_cm-1": 291, "symmetry": "B2g", "allowed_in": "Raman", "gruneisen_parameter": 1.0, "slope_cm-1_per_GPa": 5.2, "kinetic_energy_and_motion": "F 91%; bends PdF₆ groups"}, {"frequency_cm-1": 293, "symmetry": "Eg", "allowed_in": "Raman", "gruneisen_parameter": 3.47, "slope_cm-1_per_GPa": 17.9, "kinetic_energy_and_motion": "Li 70%, F 30%"}, {"frequency_cm-1": 299, "symmetry": "A2u", "allowed_in": "infrared", "gruneisen_parameter": 0.79, "slope_cm-1_per_GPa": 4.2, "kinetic_energy_and_motion": "F 76%; bends PdF₆ groups"}, {"frequency_cm-1": 301, "symmetry": "A1g", "allowed_in": "Raman", "gruneisen_parameter": 1.26, "slope_cm-1_per_GPa": 6.7, "kinetic_energy_and_motion": "F 100%; bends PdF₆ groups"}, {"frequency_cm-1": 314, "symmetry": "Eu", "allowed_in": "infrared", "gruneisen_parameter": 2.43, "slope_cm-1_per_GPa": 13.5, "kinetic_energy_and_motion": "Li 63%, F 33%"}, {"frequency_cm-1": 323, "symmetry": "Eg", "allowed_in": "Raman", "gruneisen_parameter": 3.01, "slope_cm-1_per_GPa": 17.2, "kinetic_energy_and_motion": "Li 95%"}, {"frequency_cm-1": 336, "symmetry": "Eu", "allowed_in": "infrared", "gruneisen_parameter": 3.02, "slope_cm-1_per_GPa": 17.9, "kinetic_energy_and_motion": "Li 68%, F 32%"}, {"frequency_cm-1": 351, "symmetry": "B1u", "allowed_in": "neither Raman nor infrared", "gruneisen_parameter": 0.9, "slope_cm-1_per_GPa": 5.6, "kinetic_energy_and_motion": "F 91%; bends PdF₆ groups"}, {"frequency_cm-1": 360, "symmetry": "A2u", "allowed_in": "infrared", "gruneisen_parameter": 1.16, "slope_cm-1_per_GPa": 7.4, "kinetic_energy_and_motion": "F 73%, Li 17%; bends PdF₆ groups"}, {"frequency_cm-1": 381, "symmetry": "B1u", "allowed_in": "neither Raman nor infrared", "gruneisen_parameter": 2.49, "slope_cm-1_per_GPa": 16.8, "kinetic_energy_and_motion": "Li 67%, F 33%"}, {"frequency_cm-1": 384, "symmetry": "A2u", "allowed_in": "infrared", "gruneisen_parameter": 2.38, "slope_cm-1_per_GPa": 16.2, "kinetic_energy_and_motion": "Li 62%, F 35%"}, {"frequency_cm-1": 414, "symmetry": "A1g", "allowed_in": "Raman", "gruneisen_parameter": 1.91, "slope_cm-1_per_GPa": 14.0, "kinetic_energy_and_motion": "Li 100%"}, {"frequency_cm-1": 495, "symmetry": "B2g", "allowed_in": "Raman", "gruneisen_parameter": 1.4, "slope_cm-1_per_GPa": 12.3, "kinetic_energy_and_motion": "Li 78%, F 22%"}, {"frequency_cm-1": 544, "symmetry": "Eg", "allowed_in": "Raman", "gruneisen_parameter": 0.5, "slope_cm-1_per_GPa": 4.8, "kinetic_energy_and_motion": "F 100%; stretches Pd–F antisymmetrically"}, {"frequency_cm-1": 554, "symmetry": "A1g", "allowed_in": "Raman", "gruneisen_parameter": 0.64, "slope_cm-1_per_GPa": 6.2, "kinetic_energy_and_motion": "F 100%; stretches Pd–F antisymmetrically"}, {"frequency_cm-1": 557, "symmetry": "B2g", "allowed_in": "Raman", "gruneisen_parameter": 0.59, "slope_cm-1_per_GPa": 5.8, "kinetic_energy_and_motion": "F 95%; stretches Pd–F antisymmetrically"}, {"frequency_cm-1": 564, "symmetry": "Eu", "allowed_in": "infrared", "gruneisen_parameter": 0.67, "slope_cm-1_per_GPa": 6.7, "kinetic_energy_and_motion": "F 69%, Pd 31%; stretches Pd–F antisymmetrically"}, {"frequency_cm-1": 576, "symmetry": "A1g", "allowed_in": "Raman", "gruneisen_parameter": 0.72, "slope_cm-1_per_GPa": 7.3, "kinetic_energy_and_motion": "F 100%; stretches Pd–F symmetrically"}, {"frequency_cm-1": 578, "symmetry": "A2u", "allowed_in": "infrared", "gruneisen_parameter": 0.44, "slope_cm-1_per_GPa": 4.5, "kinetic_energy_and_motion": "F 68%, Pd 32%; stretches Pd–F antisymmetrically"}, {"frequency_cm-1": 580, "symmetry": "B2g", "allowed_in": "Raman", "gruneisen_parameter": 0.76, "slope_cm-1_per_GPa": 7.8, "kinetic_energy_and_motion": "F 92%; stretches Pd–F symmetrically"}, {"frequency_cm-1": 589, "symmetry": "Eu", "allowed_in": "infrared", "gruneisen_parameter": 0.4, "slope_cm-1_per_GPa": 4.2, "kinetic_energy_and_motion": "F 69%, Pd 29%; stretches Pd–F antisymmetrically"}, {"frequency_cm-1": 650, "symmetry": "B1u", "allowed_in": "neither Raman nor infrared", "gruneisen_parameter": 0.43, "slope_cm-1_per_GPa": 5.0, "kinetic_energy_and_motion": "F 66%, Pd 30%; stretches Pd–F antisymmetrically"}], "bulk_modulus_GPa": 57, "percent_change_of_axes_for_1_percent_of_volume": {"a": 0.35, "c": 0.31}}, "structure": {"cell": {"a": 4.614, "c": 9.011}, "sites": [["Li", "4e", 0, 0, 0.3363], ["Pd", "2a", 0, 0, 0], ["F", "4f", 0.2939, 0.2939, 0], ["F", "8j", 0.3064, 0.3064, 0.3397]], "relaxed_in": "r²SCAN", "starting_structure": "a calculated one from the Materials Project"}, "ground_state": {"method": "r²SCAN", "program": "dft", "energy_above_hull_meV_per_atom": 0, "magnetic_order": "none"}, "notes_on_the_results": {"notes": ["A separate calculation of its harmonic spectrum, by frozen waves, found no imaginary mode at its own wavevectors."]}, "run_times": {"this_property": ["r²SCAN relaxation in a fixed cell, 5 runs (18 atoms, 192 k-points): from 7 s (1 step) to 12 s (5 steps) on 16 vCPUs (AMD EPYC), summing to 46 s.", "r²SCAN DFPT Γ-point phonons with their ground state, 3 runs (18 atoms, 72 k-points): 38 to 51 s each on 16 vCPUs (Intel Xeon), summing to 2.2 min.", "Together these used 47 vCPU-minutes."]}}